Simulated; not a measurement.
{"material": "an amorphous solid of 65.0% SiO₂, 5.0% B₂O₃, 17.6% Na₂O, 7.5% CaO, 4.9% MgO by moles", "nominal_atomic_percent": {"B": 3.36, "Ca": 2.52, "Mg": 1.65, "Na": 11.83, "O": 58.8, "Si": 21.84}, "how_its_cells_were_made": "The learned potential PET-MAD-S 1.6 cooled 6 melts of about 101 atoms (starting temperature 3900 to 4500 K) at 110 to 120 K/ps, with its pressure corrected to DFT's, to 45% of their starting temperature, and then to 300 K in a few ps. VASP, in r²SCAN+rVV10 without spin, then relaxed each glass's atoms and volume at 0 K. Springs kept the hot anions from pairing. So fast a quench leaves more disorder than a real glass has, and the composition may really crystallise or unmix.", "cell": "Number 2 of 6. One cell's values scatter about the glass's.", "atoms_in_the_cell": {"B": 3, "Ca": 3, "Mg": 1, "Na": 11, "O": 58, "Si": 22}, "structure": {"method": "A learned potential's quench, last relaxed in r²SCAN+rVV10 by our DFT code.", "cubic_cell_side_angstrom": 10.988, "positions_angstrom": {"B": [[1.0, 2.97, 0.95], [1.5, 2.18, 9.7], [7.65, 0.35, 7.79]], "Ca": [[1.22, 1.38, 3.6], [4.63, 3.0, 10.6], [1.45, 5.59, 10.39]], "Mg": [[5.86, 8.19, 2.08]], "Na": [[6.35, 4.79, 8.04], [6.18, 8.35, 9.45], [9.17, 5.68, 7.95], [6.88, 0.7, 10.74], [7.19, 5.35, 0.84], [5.21, 5.77, 5.16], [0.8, 9.78, 0.89], [8.13, 2.63, 4.98], [3.21, 5.04, 2.33], [10.32, 4.08, 2.84], [7.86, 6.33, 3.71]], "O": [[8.54, 1.17, 7.16], [7.2, 6.35, 6.4], [6.79, 9.02, 6.36], [10.6, 2.97, 0.63], [10.72, 9.43, 8.64], [7.68, 7.47, 1.66], [4.51, 7.87, 6.53], [4.31, 4.05, 4.11], [2.31, 9.81, 9.41], [8.79, 8.68, 10.44], [1.3, 0.11, 7.36], [3.85, 0.93, 7.12], [7.97, 4.18, 2.84], [1.46, 7.77, 10.73], [3.21, 9.54, 0.72], [1.5, 3.02, 2.15], [8.9, 8.05, 5.27], [8.12, 10.39, 8.67], [3.98, 7.65, 9.94], [5.79, 7.87, 4.11], [1.83, 2.98, 10.77], [9.24, 0.71, 0.17], [6.2, 2.27, 3.37], [10.67, 2.64, 7.33], [6.02, 6.01, 9.98], [1.51, 8.05, 2.56], [8.63, 7.96, 7.94], [8.27, 3.81, 7.15], [10.8, 0.28, 2.28], [6.69, 2.95, 0.79], [6.31, 0.53, 7.73], [1.8, 2.16, 5.94], [5.58, 2.36, 5.83], [5.28, 2.83, 8.46], [9.07, 2.59, 9.39], [0.79, 4.54, 5.85], [10.24, 8.06, 1.43], [8.41, 1.59, 2.46], [1.92, 8.62, 7.2], [0.33, 8.99, 4.71], [4.86, 6.69, 1.36], [3.84, 1.39, 4.02], [5.87, 9.51, 0.42], [4.54, 0.88, 0.28], [4.81, 10.31, 2.55], [2.46, 10.25, 3.79], [4.75, 10.12, 5.14], [10.55, 2.56, 4.62], [0.61, 5.67, 1.53], [3.61, 5.08, 10.76], [2.52, 6.15, 6.91], [2.27, 2.27, 8.6], [10.96, 6.88, 6.32], [0.41, 5.39, 8.42], [10.49, 6.71, 3.67], [8.49, 9.96, 1.84], [2.66, 7.79, 4.83], [0.41, 1.34, 9.79]], "Si": [[4.61, 10.4, 0.87], [7.29, 2.83, 2.27], [1.75, 8.79, 3.96], [7.84, 7.78, 6.49], [5.26, 1.74, 7.31], [10.04, 1.93, 10.49], [4.04, 10.78, 3.87], [0.36, 2.99, 5.91], [9.15, 9.15, 8.94], [9.1, 2.61, 7.74], [9.29, 0.4, 1.82], [1.27, 9.72, 8.19], [2.32, 1.35, 7.25], [2.76, 8.6, 10.45], [4.93, 2.63, 4.32], [0.93, 5.7, 6.97], [2.92, 7.64, 6.44], [5.48, 8.7, 5.44], [4.66, 6.31, 10.78], [10.43, 7.65, 5.01], [8.72, 8.52, 1.1], [0.25, 7.04, 2.19]]}}, "density": {"method": "The volume that VASP's r²SCAN+rVV10 gave after the learned potential's quench.", "known_error": "It was 4% from the measured density (root mean square) in 45 oxide glasses and dense films.", "g_per_cm3": 2.47}, "thermal_conductivity": {"method": "Calculated by the harmonic theory of Allen and Feldman, in r²SCAN+rVV10 without spin, by our plane-wave PAW DFT code. That relaxed the cell's atoms again at its volume, to 0.003 eV/Å, and found its force constants by perturbation theory, at 500 eV and Γ. They were interpolated to 4×4×4 wavevectors, with the long-ranged forces of the Born charges. A mode's diffusivity sums its couplings to the others by the heat flux, and we gave that sum's delta function a Gaussian's standard deviation of 1.3 meV, which is four spacings of the lower half of the modes. The modes have Bose–Einstein statistics, and the structure is frozen at every temperature. Anharmonicity, the long free paths of sound waves, any electrons' heat and a film's interfaces are left out.", "known_error": "It usually reads low, and it failed its check on films. For about 55 bulk oxide glasses at room temperature, it gave a median 0.8 of the measured value, and 0.65 to 1.1 for eight in ten. About a quarter of those were measured as diffusivities, which we multiplied by our own heat capacities. For 19 oxide and nitride films the median was 0.8 too, but that range was 0.5 to 1.6, and it predicted the changes between one laboratory's films no better than assuming none. In–Zn and In–Ga–Zn oxides read 0.45 to 0.75, and no oxide of Hf or Zr could be checked. Other temperatures are nearly unchecked, and the cold values can be much lower still, as Si₃N₄'s was at 100 K.", "at_300_k_w_per_m_k": 0.814, "along_x_y_and_z_at_300_k_w_per_m_k": [0.878, 0.743, 0.82], "by_temperature_w_per_m_k": {"100 K": 0.449, "150 K": 0.598, "200 K": 0.695, "250 K": 0.763, "300 K": 0.814, "400 K": 0.883, "500 K": 0.926, "600 K": 0.954}}, "dielectric_response": {"method": "Perturbation theory in r²SCAN+rVV10 by our DFT code, on a shifted 2×2×2 mesh, with the ions' part from the harmonic modes at Γ. One soft mode can dominate that part in a cell.", "known_error": "These weren't themselves checked against measurements. In 356 oxide cells both constants were a median 2% above those of a method in VASP, whose static constant erred by about 25% against measured oxides. That one was 1.6 to 1.8 times too high for five of nine films with much La or Zr, and only 0.4 to 0.6 of the four highest measured constants, those of Nb₂O₅, SrTa₂O₆, LaLuO₃ and a bismuth borate.", "electronic_dielectric_constant": 2.33, "static_dielectric_constant": 5.9, "mean_born_charges_e": {"B": 2.12, "Ca": 2.3, "Mg": 1.97, "Na": 1.08, "O": -1.64, "Si": 3.08}}, "run_times": ["r²SCAN+rVV10 relaxation, perturbation theory with a field and Allen–Feldman sums in our DFT code (98 atoms): 414 s on 16 vCPUs (AMD EPYC)."]}